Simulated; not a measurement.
{"material": "amorphous Sc₀.₇La₀.₃O₁.₅ on GaN", "family": "amorphous insulators on GaN and silicon carbide", "design": {"channel": "GaN", "host": "Sc", "guest": "La", "share": 0.3, "nitrogen": 0}, "what": "one cell of amorphous Sc₀.₇La₀.₃O₁.₅", "formula": "La12Sc28O60", "method": "Quenched from the melt with the learned potential PET-MAD, which also gave the vibrations, and relaxed with its cell in r²SCAN (our DFT code). The gap with vibrations is from one snapshot, so its difference from the gap at rest is noisy. A gap is at Γ. It passes over one filled level for every 20 anions, and up to as many empty ones that are spread over fewer than ten atoms. Our DFT code is version 0.2.0, and VASP is version 6.6.1, in our patched build r10. PET-MAD gives forces in two ways, as the gradient of its energy and by a quicker direct prediction, which needn't agree with it. This cell was quenched with the gradient, and the glasses in the method's own check against measurements with the direct forces. The optical permittivity is from r²SCAN in VASP.", "check_against_measurements": {"summary": "Barriers for holes were compared with 18 photoemission values from three groups, mostly of simple oxides on GaN. A change of insulator within one group's values was 0.63 eV off, against 1.03 eV for predicting no change, but among the metal oxides alone it was hardly better than predicting no change. Barriers for electrons failed the same check (1.6 eV off, no better than no change), and oxynitrides, the interface's own dipole and the other properties are unchecked.", "properties": {"barrier for holes": {"bar": "missed, with an error in a change of 0.63 eV, where 0.5 was allowed and predicting no change gives 1.03", "least_change_taken_as_resolved": "0.65 eV"}}, "failed": {"barrier for electrons": "an error in a change of 1.63 eV, against a bar of 0.50 and 1.60 for predicting no change"}}, "known_limit": "Against 12 measured cases on GaN and SiC, ten of this method's conduction edges were within about 0.8 eV, as often high as low. MgO's was about 3 eV too low, and that of an oxide of Al and Ti 1.5 eV too high. So a change in the barrier for electrons between insulators was no better than predicting none.", "caveats": ["By our own rule, a cell is partly crystallised if its cations' strongest Bragg peak is over half a perfect crystal's. Glassy ones have 0.15 to 0.4 of it, and some lie between.", "The hybrid's gaps of these glasses can miss those of real films by about 2 eV either way. Silica's is 9.9 eV against a measured 8.9 (Afanas'ev and Stesmans, 2000), and MgO's barriers on GaN are 2.3 eV for holes and 0.1 for electrons, against a measured 1.2 and 2.8 (Supardan and colleagues, 2019)."], "quench_ps": 13.8, "partly_crystallised": false, "density_g_cm3": 4.427, "optical_permittivity_zz": 4.02, "gap_ev": {"r2scan": 4.066, "hse06": 5.088, "dielectric_dependent_pbe0": 5.823, "dielectric_dependent_pbe0_with_vibrations": 5.415}, "cations": {"La": {"anions_around": 7.0, "median_bond_angstrom": 2.489}, "Sc": {"anions_around": 5.429, "median_bond_angstrom": 2.075}}, "largest_force_left_ev_angstrom": 0.031, "structure_from_learned_potential": {"lattice_angstrom": [[11.368, 0.0, 0.0], [0.0, 11.368, 0.0], [0.0, 0.0, 11.368]], "sites_fractional": [["O", 0.3587, 0.2468, 0.8269], ["La", 0.2, 0.2229, 0.6974], ["Sc", 0.3862, 0.0534, 0.1462], ["La", 0.5559, 0.3436, 0.872], ["O", 0.9335, 0.7465, 0.4506], ["O", 0.2396, 0.4348, 0.7027], ["O", 0.8016, 0.2623, 0.618], ["La", 0.5932, 0.4942, 0.4156], ["La", 0.5258, 0.6802, 0.6759], ["Sc", 0.5848, 0.2539, 0.1993], ["O", 0.7761, 0.9942, 0.4812], ["O", 0.8472, 0.0024, 0.7387], ["Sc", 0.2322, 0.8164, 0.717], ["Sc", 0.8297, 0.206, 0.0978], ["O", 0.4103, 0.4172, 0.0128], ["O", 0.7751, 0.3238, 0.8515], ["O", 0.8416, 0.852, 0.9288], ["O", 0.53, 0.0681, 0.5166], ["Sc", 0.6468, 0.1973, 0.5499], ["O", 0.4198, 0.6721, 0.0576], ["Sc", 0.3976, 0.1993, 0.4552], ["La", 0.6961, 0.9371, 0.0642], ["O", 0.6595, 0.7228, 0.5032], ["O", 0.9263, 0.5003, 0.8559], ["O", 0.361, 0.722, 0.8097], ["Sc", 0.2156, 0.4558, 0.3841], ["O", 0.7968, 0.5325, 0.3774], ["Sc", 0.625, 0.8994, 0.4959], ["O", 0.4674, 0.4896, 0.7641], ["Sc", 0.8385, 0.4228, 0.709], ["O", 0.6068, 0.1553, 0.7368], ["O", 0.8511, 0.7587, 0.688], ["Sc", 0.4205, 0.4973, 0.1705], ["O", 0.066, 0.6912, 0.2355], ["O", 0.9215, 0.1493, 0.2512], ["O", 0.3869, 0.8585, 0.6108], ["O", 0.3157, 0.0991, 0.5821], ["Sc", 0.489, 0.7731, 0.2309], ["O", 0.087, 0.8939, 0.813], ["O", 0.9378, 0.3333, 0.0461], ["O", 0.071, 0.1417, 0.8573], ["Sc", 0.0192, 0.3152, 0.8869], ["Sc", 0.9484, 0.9977, 0.8932], ["O", 0.7078, 0.2408, 0.3797], ["Sc", 0.806, 0.4545, 0.9909], ["O", 0.4881, 0.9149, 0.0945], ["La", 0.9561, 0.9097, 0.5789], ["O", 0.5237, 0.8831, 0.3558], ["O", 0.2488, 0.1136, 0.0586], ["La", 0.8444, 0.7022, 0.2524], ["O", 0.6033, 0.8982, 0.6774], ["O", 0.0356, 0.9737, 0.0462], ["Sc", 0.7413, 0.8576, 0.7798], ["O", 0.8837, 0.5835, 0.0858], ["O", 0.705, 0.3343, 0.1028], ["O", 0.517, 0.3153, 0.5397], ["O", 0.1461, 0.6285, 0.009], ["O", 0.0643, 0.3965, 0.3253], ["O", 0.3141, 0.7754, 0.2858], ["Sc", 0.4084, 0.834, 0.9426], ["O", 0.102, 0.9225, 0.3457], ["O", 0.597, 0.793, 0.8962], ["O", 0.6879, 0.107, 0.1793], ["O", 0.1561, 0.5813, 0.4846], ["O", 0.1663, 0.3706, 0.9636], ["Sc", 0.0959, 0.5192, 0.6443], ["Sc", 0.2235, 0.7211, 0.1439], ["Sc", 0.0092, 0.9902, 0.2167], ["Sc", 0.4549, 0.0107, 0.6821], ["O", 0.366, 0.1004, 0.3135], ["La", 0.9871, 0.6974, 0.8924], ["Sc", 0.5965, 0.6617, 0.0144], ["O", 0.6694, 0.753, 0.1445], ["La", 0.3147, 0.9261, 0.4303], ["O", 0.3371, 0.9621, 0.8286], ["La", 0.893, 0.3596, 0.4233], ["O", 0.8453, 0.9217, 0.2323], ["O", 0.532, 0.6011, 0.2566], ["La", 0.065, 0.4799, 0.1331], ["Sc", 0.1888, 0.9932, 0.9445], ["O", 0.6529, 0.5214, 0.941], ["Sc", 0.3125, 0.2641, 0.992], ["O", 0.7078, 0.5256, 0.6422], ["O", 0.1326, 0.654, 0.7495], ["O", 0.2808, 0.3297, 0.4925], ["O", 0.4771, 0.3673, 0.2824], ["O", 0.9317, 0.5019, 0.574], ["O", 0.15, 0.8376, 0.5591], ["Sc", 0.8123, 0.6397, 0.5489], ["O", 0.2595, 0.862, 0.0388], ["O", 0.4386, 0.5645, 0.5297], ["O", 0.026, 0.3427, 0.7111], ["Sc", 0.3934, 0.4258, 0.6163], ["Sc", 0.7793, 0.0743, 0.3252], ["La", 0.2885, 0.5418, 0.8783], ["O", 0.2578, 0.5244, 0.2222], ["Sc", 0.7723, 0.1637, 0.7758], ["O", 0.8118, 0.103, 0.955], ["O", 0.4707, 0.1908, 0.0778], ["Sc", 0.1035, 0.7387, 0.4035]]}, "structure_after_r2scan": {"lattice_angstrom": [[11.365, 0.046, 0.28], [0.046, 11.356, 0.122], [0.28, 0.122, 11.302]], "sites_fractional": [["O", 0.354, 0.2479, 0.822], ["La", 0.2023, 0.2279, 0.695], ["Sc", 0.3728, 0.04, 0.1383], ["La", 0.5568, 0.3382, 0.8795], ["O", 0.9417, 0.7437, 0.4473], ["O", 0.2407, 0.4387, 0.7018], ["O", 0.8082, 0.2664, 0.621], ["La", 0.5999, 0.4847, 0.4003], ["La", 0.54, 0.6693, 0.6773], ["Sc", 0.5494, 0.2369, 0.186], ["O", 0.7749, 0.9962, 0.4815], ["O", 0.8548, 0.0061, 0.7349], ["Sc", 0.2313, 0.8097, 0.7138], ["Sc", 0.8124, 0.2123, 0.0966], ["O", 0.4008, 0.406, 0.0157], ["O", 0.7796, 0.3238, 0.8582], ["O", 0.8399, 0.8547, 0.9259], ["O", 0.5364, 0.0724, 0.5149], ["Sc", 0.6529, 0.1961, 0.5567], ["O", 0.413, 0.6702, 0.0592], ["Sc", 0.4101, 0.2039, 0.4489], ["La", 0.6945, 0.9386, 0.0685], ["O", 0.6695, 0.725, 0.4946], ["O", 0.9192, 0.5081, 0.8544], ["O", 0.3639, 0.7227, 0.8105], ["Sc", 0.2224, 0.4466, 0.38], ["O", 0.8033, 0.5305, 0.3763], ["Sc", 0.6236, 0.8991, 0.4968], ["O", 0.4694, 0.4833, 0.7639], ["Sc", 0.8405, 0.4269, 0.7131], ["O", 0.6149, 0.1558, 0.7428], ["O", 0.8471, 0.7608, 0.6831], ["Sc", 0.4179, 0.494, 0.1643], ["O", 0.0669, 0.6949, 0.2331], ["O", 0.9154, 0.1531, 0.2403], ["O", 0.3843, 0.866, 0.6106], ["O", 0.3168, 0.1003, 0.5763], ["Sc", 0.4844, 0.772, 0.241], ["O", 0.0972, 0.8949, 0.8131], ["O", 0.9253, 0.3411, 0.0532], ["O", 0.0732, 0.1431, 0.8614], ["Sc", 0.0137, 0.3134, 0.8929], ["Sc", 0.9523, 0.9969, 0.89], ["O", 0.7221, 0.2479, 0.3906], ["Sc", 0.7998, 0.4617, 0.9929], ["O", 0.487, 0.9061, 0.1036], ["La", 0.9589, 0.911, 0.5593], ["O", 0.5127, 0.8766, 0.3662], ["O", 0.2321, 0.1126, 0.0662], ["La", 0.8485, 0.7108, 0.2558], ["O", 0.6011, 0.8952, 0.678], ["O", 0.033, 0.9595, 0.0426], ["Sc", 0.7429, 0.8634, 0.7776], ["O", 0.8799, 0.5892, 0.0842], ["O", 0.6761, 0.329, 0.093], ["O", 0.5235, 0.3146, 0.5377], ["O", 0.1463, 0.6323, 0.0088], ["O", 0.0751, 0.3854, 0.3251], ["O", 0.3006, 0.7743, 0.294], ["Sc", 0.4146, 0.8318, 0.94], ["O", 0.0897, 0.9383, 0.3539], ["O", 0.5996, 0.7951, 0.9057], ["O", 0.675, 0.1092, 0.1878], ["O", 0.1628, 0.575, 0.479], ["O", 0.1572, 0.3714, 0.9665], ["Sc", 0.0978, 0.5212, 0.6443], ["Sc", 0.2288, 0.7181, 0.1401], ["Sc", 0.0072, 0.9966, 0.2126], ["Sc", 0.4512, 0.0101, 0.6829], ["O", 0.3936, 0.1105, 0.2974], ["La", 0.9849, 0.6993, 0.8972], ["Sc", 0.5965, 0.6639, 0.0307], ["O", 0.6707, 0.7582, 0.1559], ["La", 0.312, 0.9341, 0.4346], ["O", 0.3473, 0.9674, 0.8361], ["La", 0.8987, 0.3554, 0.4286], ["O", 0.843, 0.927, 0.2332], ["O", 0.5362, 0.5941, 0.239], ["La", 0.0603, 0.4813, 0.1363], ["Sc", 0.189, 0.9915, 0.9454], ["O", 0.6447, 0.5257, 0.9474], ["Sc", 0.3004, 0.2587, 0.9884], ["O", 0.7102, 0.5314, 0.6512], ["O", 0.1343, 0.6538, 0.7493], ["O", 0.2875, 0.3282, 0.4971], ["O", 0.4613, 0.3608, 0.2854], ["O", 0.9361, 0.5035, 0.5742], ["O", 0.1548, 0.8294, 0.5537], ["Sc", 0.8179, 0.6406, 0.5466], ["O", 0.2678, 0.8714, 0.0489], ["O", 0.4546, 0.5618, 0.528], ["O", 0.0258, 0.3459, 0.7162], ["Sc", 0.3996, 0.424, 0.6165], ["Sc", 0.7755, 0.0812, 0.3256], ["La", 0.2877, 0.5395, 0.8767], ["O", 0.2562, 0.5277, 0.2186], ["Sc", 0.7803, 0.1663, 0.7763], ["O", 0.816, 0.1047, 0.9578], ["O", 0.4611, 0.1751, 0.0546], ["Sc", 0.1175, 0.7334, 0.3974]]}, "run_times": ["r²SCAN and HSE06 on the channel's crystal in our DFT code (4 atoms): 11 s on 16 vCPUs (Intel Xeon).", "melt and quench of the insulator on the channel with PET-MAD, 10 runs (277 atoms): 1,142 to 1,616 s each on 16 vCPUs (AMD EPYC).", "r²SCAN relaxation of the stack in our DFT code, 10 runs (367 atoms): 373 to 1,009 s each on 16 vCPUs (AMD EPYC, Intel Xeon).", "melt, quench and vibrations of the glass with PET-MAD, on its energy's gradient, 6 runs (100 atoms): 1,749 to 1,962 s each on 4 vCPUs (Intel Xeon).", "r²SCAN relaxation of the glass in our DFT code, 6 runs (100 atoms): 109 to 480 s each on 16 vCPUs (AMD EPYC).", "levels of the glass in our DFT code, once with HSE06 and twice with dielectric-dependent PBE0, 6 runs (100 atoms): 213 to 398 s each on 16 vCPUs (AMD EPYC, Intel Xeon)."]}